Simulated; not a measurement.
{"formula": "Mg30CdZnO32", "space_group": "P4/mmm", "property": "Bader charges", "method": {"name": "r²SCAN, with Bader's analysis of the density", "program": "our DFT code", "known_error": "In our tests on over 100 crystals, our DFT code's and VASP's mean charges of an element differed by 0.01 e in the median, and by about 0.3 e at most, in perchlorates, where our DFT code's match a calculation with all the electrons."}, "notes": ["Sites are numbered by element in the order of the structure's list, and are given only where an element's atoms differ by 0.05 e or more.", "A Bader charge is not an oxidation state: in a salt it's usually smaller, and in an alloy it also counts how the atoms share the space.", "Our own script averages the atoms' charges, and gives any maximum of the density on a bond between two like atoms of a non-metal or metalloid to those atoms.", "The remaining notes are on the crystal's structure and ground state.", "The gap in r²SCAN is typically 20 to 30% too narrow, by our tests."], "values": {"mean_charges_e": {"Mg": 1.74, "Cd": 1.21, "Zn": 1.31, "O": -1.71}, "charges_of_unlike_sites_e": {"O1": -1.74, "O2": -1.58, "O3": -1.74, "O4": -1.74, "O5": -1.74, "O6": -1.66, "O7": -1.68, "O8": -1.74}, "mean_basin_volumes_Å3": {"Mg": 4.5, "Cd": 12.3, "Zn": 8.4, "O": 14.0}}, "structure": {"cell": {"a": 8.461, "c": 8.45}, "sites": [["Mg", "1a", 0, 0, 0], ["Mg", "1b", 0, 0, 0.5], ["Mg", "2e", 0, 0.5, 0.5], ["Mg", "2f", 0, 0.5, 0], ["Mg", "4j", 0.2477, 0.2477, 0], ["Mg", "4k", 0.2499, 0.2499, 0.5], ["Mg", "8s", 0.2498, 0, 0.2503], ["Mg", "8t", 0.2473, 0.5, 0.2526], ["Cd", "1c", 0.5, 0.5, 0], ["Zn", "1d", 0.5, 0.5, 0.5], ["O", "2g", 0, 0, 0.2503], ["O", "2h", 0.5, 0.5, 0.2629], ["O", "4i", 0, 0.5, 0.2514], ["O", "4l", 0.2481, 0, 0], ["O", "4m", 0.2491, 0, 0.5], ["O", "4n", 0.2368, 0.5, 0], ["O", "4o", 0.2441, 0.5, 0.5], ["O", "8r", 0.2505, 0.2505, 0.2498]], "relaxed_in": "r²SCAN", "starting_structure": "a calculated one from the Materials Project"}, "ground_state": {"method": "r²SCAN", "program": "our DFT code", "energy_above_hull_meV_per_atom": 17, "magnetic_order": "none"}, "run_times": {"this_property": ["Our DFT code, r²SCAN single point with Bader charges (64 atoms, 5×5×5 k-mesh): 34 s on 16 vCPUs (AMD EPYC)."]}}